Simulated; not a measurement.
{"formula": "LaCoN3", "space_group": "P-1", "property": "electronic permittivity and Born charges", "method": {"name": "HSE06 perturbation theory, with the ions held, on the structure from r²SCAN, in its magnetic order", "program": "dft", "known_error": "In our tests of HSE06 on 15 magnetic insulators, beside four in which it gave no value or didn't finish, the electronic permittivity was typically 6% from the measured one, and no crystal's mean error was much over 10%, except in two compounds of Eu, whose values were 20 and 51% too high."}, "notes": ["The indices and the reflectance, at normal incidence, hold well below the gap and above the vibrations, and the polarisability is by Clausius and Mossotti's relation. A single permittivity is a mean over directions, and the single index and the reflectance follow from the mean electronic permittivity. The principal indices are listed lowest first, and the birefringence is their spread.", "Tensors have x along a and y in the plane of a and b, and a Born tensor is that of the atom at its site's listed position, with a row for each direction of the field. An element's sites are numbered in the structure's order.", "The structure's stability wasn't tested in HSE06.", "The remaining notes are on the crystal's structure and ground state.", "r²SCAN can choose the wrong magnetic order, or give one to a crystal that really has none.", "r²SCAN puts the magnetic metals Cr, Fe and Co too low in energy beside many of their compounds, so this crystal's energy above the hull may be too high."], "caution": "Some of these results are doubtful; see the notes after them.", "values": {"electronic_permittivity": 7.77, "refractive_index": 2.79, "principal_refractive_indices": [2.223, 2.538, 3.452], "birefringence": 1.229, "reflectance_below_the_gap": 0.223, "electronic_polarisability_Å3_per_formula_unit": 12.8, "electronic_permittivity_tensor": [[6.89, 1.22, 2.18], [1.22, 8.53, 2.56], [2.18, 2.56, 7.89]], "born_charges_e": [{"site": "La", "mean": 4.5, "tensor": [[4.65, 0.29, -0.02], [-0.3, 5.16, 0.26], [-0.11, 0.68, 3.68]]}, {"site": "Co", "mean": -0.15, "tensor": [[-0.77, 0.23, 0.34], [-0.1, 0.56, 0.2], [0.23, 0.17, -0.23]]}, {"site": "N1", "mean": -3.39, "tensor": [[-2.03, -2.05, -2.08], [-1.54, -3.24, -2.64], [-1.78, -3.28, -4.91]]}, {"site": "N2", "mean": 1.72, "tensor": [[0.86, 1.71, 1.93], [1.63, 1.48, 2.3], [1.9, 2.63, 2.84]]}, {"site": "N3", "mean": -2.68, "tensor": [[-2.7, -0.18, -0.18], [0.32, -3.96, -0.13], [-0.24, -0.19, -1.39]]}]}, "structure": {"cell": {"a": 4.215, "b": 5.41, "c": 7.011, "alpha": 85.77, "beta": 89.04, "gamma": 75.26}, "sites": [["La", "2i", 0.2048, 0.0866, 0.208], ["Co", "2i", 0.3887, 0.4502, 0.8678], ["N", "2i", 0.1789, 0.2005, 0.5727], ["N", "2i", 0.2523, 0.3267, 0.6866], ["N", "2i", 0.3356, 0.7741, 0.9533]], "relaxed_in": "r²SCAN", "starting_structure": "a calculated one from the Alexandria database"}, "ground_state": {"method": "r²SCAN", "program": "dft", "energy_above_hull_meV_per_atom": 36, "magnetic_order": "antiferromagnetic"}, "notes_on_the_results": {"notes": ["Where the gap without exact exchange is narrow or closed, as it is here, HSE06's electronic permittivity can be far off.", "The remaining notes are on the crystal's structure and ground state.", "Where a spin is spread over several atoms, as here, the gap in r²SCAN was typically about half of HSE06's in our tests."]}, "run_times": {"this_property": ["HSE06 single point (20 atoms, 32 k-points, spin-polarised): 93 s on 16 vCPUs (AMD EPYC).", "HSE06 DFPT permittivity and Born charges with their ground state (20 atoms, 32 k-points, further k-points of its own for the field's response, spin-polarised): 13 min on 32 vCPUs (AMD EPYC).", "Together these used 7.4 vCPU-hours."]}}